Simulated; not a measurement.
{"formula": "Pt2Te3", "space_group": "R-3m", "property": "core-level shift in X-ray photoemission", "of": {"line": "Te 3d", "reference": "NiTe₂, in space group 164"}, "method": {"name": "r²SCAN without spin–orbit coupling, with a core electron lifted to the Fermi level on one atom in a supercell of 160 atoms, and the valence electrons relaxed (ΔSCF). Our own script subtracts the reference crystal's result", "program": "VASP 6.6.1", "known_error": "In our tests on 43 lines of metals it missed the measured shifts by 0.3 eV on average, and Pd's and Pt's in intermetallics were about 0.6 too high."}, "notes": ["The sites of Te are numbered as the structure lists them, and a value without a site is the mean over its atoms.", "A positive shift is a higher binding energy than the reference's. The initial-state part is from the level's depth in the ground state, and the screening part is positive where the hole is screened less well than in the reference. Satellites, vibrations and surfaces are left out.", "The level's depth is from the crystal's own cell, and the screening part from two runs of the supercell with the same settings, with the hole and without. There the hole's atom is a species of its own, and the others may have softer PAW files.", "The reference was calculated at its measured structure."], "values": {"binding_energy_from_the_fermi_level_eV": 573.0, "binding_energy_shift_eV": 0.38, "initial_state_part_eV": 0.21, "screening_part_eV": 0.17, "binding_energy_from_the_fermi_level_by_site_eV": {"Te1": 573.03, "Te2": 573.08, "Te3": 572.89}, "binding_energy_shift_by_site_eV": {"Te1": 0.41, "Te2": 0.46, "Te3": 0.27}, "initial_state_part_by_site_eV": {"Te1": 0.23, "Te2": 0.27, "Te3": 0.12}, "screening_part_by_site_eV": {"Te1": 0.18, "Te2": 0.19, "Te3": 0.15}, "counted_from": "the Fermi level", "reference_counted_from": "the Fermi level"}, "structure": {"cell": {"a": 4.012, "c": 51.652}, "sites": [["Pt", "6c", 0, 0, 0.0513], ["Pt", "6c", 0, 0, 0.1526], ["Te", "6c", 0, 0, 0.2551], ["Te", "6c", 0, 0, 0.3584], ["Te", "6c", 0, 0, 0.4625]], "relaxed_in": "r²SCAN+rVV10", "starting_structure": "a measured one from the Crystallography Open Database"}, "ground_state": {"method": "r²SCAN+rVV10", "program": "our DFT code", "energy_above_hull_meV_per_atom": 0, "magnetic_order": "none"}, "run_times": {"this_property": ["VASP, r²SCAN ground state with its core levels, 2 runs: 87 s (3 atoms, 3,757 k-points) and 1.8 min (10 atoms, 400 k-points) on 16 vCPUs.", "VASP, r²SCAN ΔSCF core-level binding energy from a ground state and a core-hole run, 4 runs: from 10 min (54 atoms, 25 k-points) to 2.0 h (160 atoms, 2×2×2 k-mesh) on 16 vCPUs, summing to 5.1 h.", "Together these used 83 vCPU-hours.", "Its runs, timed or not, include those on its reference."]}}